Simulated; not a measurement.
{"formula": "Y3Ni8Ga", "space_group": "R3m", "property": "Bader charges", "method": {"name": "r²SCAN, with Bader's analysis of the density", "program": "our DFT code", "known_error": "In our tests on over 100 crystals, our DFT code's and VASP's mean charges of an element differed by 0.01 e in the median, and by about 0.3 e at most, in perchlorates, where our DFT code's match a calculation with all the electrons."}, "notes": ["Sites are numbered by element in the order of the structure's list, and are given only where an element's atoms differ by 0.05 e or more.", "A Bader charge is not an oxidation state: in a salt it's usually smaller, and in an alloy it also counts how the atoms share the space.", "Our own script averages the atoms' charges, and gives any maximum of the density on a bond between two like atoms of a non-metal or metalloid to those atoms.", "Electrons between the atoms, as in an electride, count as an atom's unless the density has a maximum there."], "structure": {"cell": {"a": 4.961, "c": 24.216}, "sites": [["Y", "3a", 0, 0, 0], ["Y", "3a", 0, 0, 0.1291], ["Y", "3a", 0, 0, 0.5159], ["Ni", "3a", 0, 0, 0.3172], ["Ni", "3a", 0, 0, 0.8176], ["Ni", "9b", 0.1674, 0.8326, 0.4], ["Ni", "9b", 0.1683, 0.8317, 0.9023], ["Ga", "3a", 0, 0, 0.6404]], "relaxed_in": "r²SCAN", "starting_structure": "a calculated one from the Alexandria database"}, "values": {"mean_charges_e": {"Y": 1.54, "Ni": -0.57, "Ga": -0.03}, "charges_of_unlike_sites_e": {"Ni1": -0.42, "Ni2": -0.69, "Ni3": -0.6, "Ni4": -0.56}, "mean_basin_volumes_Å3": {"Y": 14.0, "Ni": 14.2, "Ga": 16.1}}, "ground_state": {"method": "r²SCAN", "program": "our DFT code", "energy_above_hull_meV_per_atom": 56, "magnetic_order": "none"}, "run_times": {"this_property": ["Our DFT code, r²SCAN single point with Bader charges (12 atoms, 500 k-points): 74 s on 4 vCPUs (Intel Xeon)."]}}